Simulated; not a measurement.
{"formula": "Li2S", "space_group": "Fm-3m", "property": "the formation energy and the cohesive energy", "method": {"name": "the RPA on formation and cohesion, starting from the crystal as relaxed in r²SCAN", "program": "VASP 6.6.1", "as_run": ["VASP calculated the energy by the RPA, with exact exchange, on r²SCAN's orbitals, for the structure that r²SCAN relaxed, and moved no atom."], "by_quantity": ["formation energy, cohesive energy: RPA"], "in_general": "Exact exchange plus correlation in the random-phase approximation (RPA), on r²SCAN's orbitals, for the relaxed crystal, its elements and most free atoms, without vibrations. It takes metals and magnets. In our tests it missed 41 measured formation enthalpies by 0.05 eV per atom on average, and r²SCAN by 0.07. Twelve light insulators' cohesive energies were 0.1 to 0.4 eV per atom below the measurements in Goldzak et al. (2022). VASP gives the exchange and correlation energies. In a second check, our DFT code repeats them for the crystal and most elements, but no free atom. Our own scripts combine and extrapolate runs with several cutoffs, k-meshes, boxes and frozen cores.", "caveats": ["The error is judged from the changes with the k-mesh and from tests against a second program. The cohesive energy's error also has an allowance for the free atoms, which is largest, and partly a guess, for an open d shell. Both errors leave out the RPA's own error.", "The RPA's orbitals, r²SCAN's and not PBEsol's, were chosen here partly because they matched measured energies and volumes slightly better, in tests that may have included this crystal."]}, "notes": ["VASP calculated the energy by the RPA, with exact exchange, on r²SCAN's orbitals, for the structure that r²SCAN relaxed, and moved no atom.", "The error is judged from the changes with the k-mesh and from tests against a second program. The cohesive energy's error also has an allowance for the free atoms, which is largest, and partly a guess, for an open d shell. Both errors leave out the RPA's own error. Between two forms of one formula the elements cancel, which usually leaves an error of 0.01 to 0.025 eV per atom. The calculations went as far as 125 k-points for Li₂S."], "values": {"formation_energy_by_the_RPA_in_eV_per_atom": -1.55, "cohesive_energy_by_the_RPA_in_eV_per_atom": 3.41}, "structure": {"cell": {"a": 5.69}, "sites": [["Li", "8c", 0.25, 0.25, 0.25], ["S", "4a", 0, 0, 0]], "relaxed_in": "r²SCAN", "starting_structure": "a measured one from the Crystallography Open Database"}, "notes_on_the_results": {"notes": ["Formation energy by the RPA: −1.55 ± 0.03 eV per atom, from bcc Li (space group Im-3m) and orthorhombic S₈ (space group Fddd), whose energies were found beforehand. That form of S is over our size limit for this set-up of the RPA, so its energy is taken as that of rhombohedral S₆ (space group R-3), less the 40 meV per atom by which r²SCAN+rVV10 puts that above it. Solid Li and S are as r²SCAN+rVV10 relaxed them.", "r²SCAN itself gives a formation energy of −1.511 eV per atom.", "Cohesive energy by the RPA: 3.41 ± 0.05 eV per atom, from free atoms, without zero-point motion. For comparison, it gives 1.43 for bcc Li and 2.73 for orthorhombic S₈, in eV per atom.", "r²SCAN itself gives a cohesive energy of 3.55 eV per atom. On the same structure as the RPA, exact exchange alone gives 2.5 eV per atom."], "on_the_method": {"uncertainty_of_the_calculation": {"formation energy": "0.03 eV per atom", "cohesive energy": "0.05 eV per atom"}}}, "run_times": {"this_calculation": ["Choice of k-meshes: 1 s on 4 vCPUs (Intel Xeon).", "VASP, r²SCAN ground state, 4 runs (3 atoms): from 8 s (3×3×3 k-mesh) to 19 s (864 k-points) on 16 vCPUs, summing to 52 s.", "VASP, RPA@r²SCAN total energy with its ground state (3 atoms, 4×4×4 k-mesh, 540 eV cutoff, all bands, 360 eV response cutoff): 6.0 min on 16 vCPUs (AMD EPYC).", "VASP, RPA@r²SCAN total energy at reduced cutoffs with its ground state, 2 runs (3 atoms, 400 eV cutoff, bands to 220 eV, 150 eV response cutoff): 19 s (4×4×4 k-mesh) and 58 s (5×5×5 k-mesh) on 16 vCPUs (Intel Xeon).", "Together these used 2.2 vCPU-hours."]}}